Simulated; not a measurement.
{"formula": "Cu3SbS4", "space_group": "Pmn2_1", "property": "Seebeck coefficient against doping and temperature", "of": {"carriers": "holes"}, "method": {"name": "Boltzmann equation at a constant relaxation time, on r²SCAN's bands with spin–orbit coupling", "program": "The DFT code and BoltzTraP2 26.3.1", "known_error": "In our tests on six undoped semimetals at 300 K, it had the wrong sign in four, and missed the measured coefficients by 9 to 177 μV/K. In later tests with the DFT code on ScAs and WSi₂, whose bands overlap by over 1 eV, it had the right signs, and missed their small coefficients by up to 7 μV/K. In our tests on 18 doped crystals with gaps under 1 eV in r²SCAN, it missed 76 measured coefficients by 24 μV/K in the median, and nine in ten by under 100."}, "notes": ["BoltzTraP2 interpolated the bands from 153 k-points that symmetry leaves distinct, and misses further points near the edges by about 1 meV.", "The undoped values hang on the gap, and the coefficient above all on the assumption that electrons and holes have the same relaxation time.", "Each mass is that of one parabolic band with as many holes and the same conductivity or Seebeck coefficient. Those are of the holes alone, and count the undoped crystal's own among them.", "The values without an axis are for grains of all orientations side by side.", "While one sign of carrier conducts, the coefficient depends on how the relaxation time changes with energy, and not on its length. The second set of values has scattering in proportion to the density of states, which in doped crystals missed measurements by more, nearly always falling short, and sometimes had the wrong sign.", "Doping only moves the Fermi level in the static crystal's bands, which is crude at 10²¹ per cm³. Phonon drag and polarons are left out, and whether the crystal can be so doped or so heated isn't calculated.", "The remaining notes are on the crystal's structure and ground state.", "A real form can lie above another if it is made at high pressure or temperature. DFT can also misrank two forms, as r²SCAN puts rutile above anatase, and hcp Co above bcc.", "r²SCAN puts Cu's and Ag's filled d levels too high, so such a compound's gap is typically 0.6 to 1.1 eV too narrow, and can close."], "caution": "Some of these results are doubtful; see the notes after them.", "structure": {"cell": {"a": 7.551, "b": 6.544, "c": 6.266}, "sites": [["Cu", "2a", 0, 0.1664, 0], ["Cu", "4b", 0.2514, 0.3316, 0.499], ["Sb", "2a", 0, 0.8333, 0.5026], ["S", "2a", 0, 0.1802, 0.6356], ["S", "2a", 0, 0.8324, 0.1145], ["S", "4b", 0.2388, 0.3428, 0.1352]], "relaxed_in": "r²SCAN", "starting_structure": "a calculated one from the Materials Project"}, "values": {"net_doping_per_cm3": [1e+18, 1e+19, 1e+20, 1e+21], "seebeck_coefficient_microvolt_per_K": {"300 K": [-85, -25, 160, 67], "600 K": [-44, -33, 70, 114], "900 K": [-6, -3, 34, 133]}, "seebeck_coefficient_with_scattering_by_density_of_states_microvolt_per_K": {"300 K": [-60, -78, -39, 38], "600 K": [-35, -36, -38, 54], "900 K": [-15, -15, -12, 45]}, "seebeck_coefficient_by_axis_microvolt_per_K": {"a": {"300 K": [-119, -61, 151, 68], "600 K": [-109, -99, 10, 110], "900 K": [-78, -75, -39, 113]}, "b": {"300 K": [-80, -28, 160, 56], "600 K": [7, 16, 97, 105], "900 K": [66, 69, 94, 133]}, "c": {"300 K": [-31, 34, 170, 74], "600 K": [27, 38, 131, 125], "900 K": [64, 67, 102, 152]}}, "conductivity_over_relaxation_time_1e18_per_ohm_m_s": {"300 K": [1.1, 0.98, 2.2, 20], "600 K": [4.0, 4.0, 4.2, 19], "900 K": [8.4, 8.4, 8.5, 19]}, "conductivity_over_relaxation_time_by_axis_1e18_per_ohm_m_s": {"a": {"300 K": [1.4, 1.3, 2.5, 22], "600 K": [5.9, 5.8, 5.4, 21], "900 K": [13, 12, 12, 21]}, "b": {"300 K": [0.96, 0.87, 1.9, 15], "600 K": [2.9, 2.9, 3.2, 14], "900 K": [5.3, 5.3, 5.6, 14]}, "c": {"300 K": [0.83, 0.81, 2.3, 21], "600 K": [3.3, 3.3, 3.9, 22], "900 K": [7.4, 7.4, 7.9, 22]}}, "undoped_seebeck_coefficient_microvolt_per_K": {"300 K": -90, "600 K": -45, "900 K": -7}, "undoped_seebeck_coefficient_with_scattering_by_density_of_states_microvolt_per_K": {"300 K": -58, "600 K": -35, "900 K": -15}, "undoped_seebeck_coefficient_by_axis_microvolt_per_K": {"a": {"300 K": -124, "600 K": -110, "900 K": -78}, "b": {"300 K": -85, "600 K": 7, "900 K": 66}, "c": {"300 K": -38, "600 K": 26, "900 K": 63}}, "undoped_conductivity_over_relaxation_time_1e18_per_ohm_m_s": {"300 K": 1.1, "600 K": 4.0, "900 K": 8.4}, "undoped_conductivity_over_relaxation_time_by_axis_1e18_per_ohm_m_s": {"a": {"300 K": 1.4, "600 K": 5.9, "900 K": 13}, "b": {"300 K": 0.98, "600 K": 2.9, "900 K": 5.3}, "c": {"300 K": 0.84, "600 K": 3.3, "900 K": 7.4}}, "undoped_carriers_of_each_sign_per_cm3": {"300 K": 1.2e+19, "600 K": 7.6e+19, "900 K": 2e+20}, "fermi_level_below_the_valence_band_top_eV": {"300 K": [-0.03, -0.02, 0.03, 0.18], "600 K": [-0.03, -0.03, 0.0, 0.17], "900 K": [-0.03, -0.02, -0.01, 0.14]}, "conductivity_mass_in_electron_masses": {"300 K": [1.3, 1.3, 1.3, 1.4], "600 K": [1.4, 1.4, 1.4, 1.5], "900 K": [1.5, 1.5, 1.5, 1.6]}, "seebeck_mass_in_electron_masses": {"300 K": [1.7, 1.7, 1.8, 2.3], "600 K": [2.0, 2.0, 2.0, 2.2], "900 K": [2.1, 2.1, 2.1, 2.1]}, "highest_power_factor_over_relaxation_time_1e10_W_per_m_K2_s": {"300 K": 8.9, "600 K": 25, "900 K": 34}, "doping_at_that_power_factor_per_cm3": {"300 K": 8e+20, "600 K": 1e+21, "900 K": 1e+21}, "seebeck_coefficient_at_that_power_factor_microvolt_per_K": {"300 K": 77, "600 K": 114, "900 K": 133}, "with_a_coefficient_of_at_least_100_microvolt_per_K": {"highest_power_factor_over_relaxation_time_1e10_W_per_m_K2_s": {"300 K": 8.6}, "doping_at_that_power_factor_per_cm3": {"300 K": 4e+20}, "seebeck_coefficient_at_that_power_factor_microvolt_per_K": {"300 K": 101}}, "gap_of_these_bands_eV": 0.01}, "ground_state": {"method": "r²SCAN", "program": "dft", "energy_above_hull_meV_per_atom": 21, "magnetic_order": "none"}, "notes_on_the_results": {"notes": ["The undoped crystal's own electrons and holes change the coefficient by 10 μV/K or more up to 10²⁰ per cm³ at 300 K, up to 10²⁰ at 600 K and up to 10²¹ at 900 K, and the second set's often at heavier doping and lower temperature too. Those values, of which some even have their sign reversed, hang on the gap, and on giving electrons and holes the same relaxation time. r²SCAN usually makes a gap too narrow. HSE06 gives these bands a gap of 0.49 eV.", "The bands have a gap of 0.01 eV, against a gap or overlap of under 0.05 eV without spin–orbit coupling. A narrow gap or an overlap can change much with the method, and these results with it.", "Within 0.3 eV of their top, the valence bands have maxima at a point near k = (0, 0.05, 0.03) (one valley), at a point near k = (0, 0, 0.05) (2 valleys, 0.03 eV lower) and at Γ (one valley, 0.23 eV lower). Here k is in the reciprocal axes of the conventional cell. Valleys with a barrier of under 15 meV between them count as one.", "If the real crystal has a gap, even HSE06 may leave it too narrow or closed, since the structure was relaxed without one, which can move the bonds that set it.", "The highest power factor is sought among the dopings of 10¹⁷ to 10²¹ per cm³ that give the coefficient the carriers' own sign, and leave the Fermi level within 0.5 eV of the gap. At 600 and 900 K it is still rising at one of those limits. At 300 K its coefficient is under 100 μV/K in size, so the carriers' own conduction of heat would leave a poor thermoelectric.", "The remaining notes are on the crystal's structure and ground state.", "Another structure of this formula, a measured one (COD 9011133) in space group I-42m, lies 7 meV per atom below the crystal."]}, "run_times": {"this_property": ["r²SCAN+SOC single point with band energies, 4 runs (16 atoms, 200 k-points): from 60 s (bands at 9 k-points) to 2.4 min (bands at 120 k-points) on 16 vCPUs (AMD EPYC), summing to 5.8 min.", "BoltzTraP2, band interpolation and Boltzmann transport (16 atoms, 20 bands, 153 irreducible k-points): 10 s on 4 vCPUs (Intel Xeon).", "BoltzTraP2, band interpolation and search for valleys (16 atoms, 20 bands, 153 irreducible k-points): 6 s on 4 vCPUs (Intel Xeon).", "Together these used 94 vCPU-minutes."]}}